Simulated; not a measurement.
{"formula": "ScTiMo2C3", "space_group": "Cm", "property": "electric field gradients and quadrupole couplings", "method": {"name": "r²SCAN", "program": "dft", "known_error": "In our tests on 74 crystals, 83 quadrupole couplings of various elements lay typically 10% from the measured ones, and within 25% four times in five, though small ones can be far off."}, "notes": ["The gradients are for atoms at rest. Vzz is the tensor's principal value of largest size. A coupling is the size of eQVzz/h, for the isotope's tabulated quadrupole moment Q (Stone, IAEA, INDC(NDS)-0833, 2021). A site's number counts its element's sites in the structure's order."], "caution": "Some of these results are doubtful; see the notes after them.", "structure": {"cell": {"a": 11.131, "b": 3.173, "c": 5.341, "beta": 115.27}, "sites": [["Sc", "2a", 0, 0, 0], ["Ti", "2a", 0.2514, 0, 0.5958], ["Mo", "2a", 0.4825, 0, 0.4576], ["Mo", "2a", 0.7576, 0, 0.1252], ["C", "2a", 0.3493, 0, 0.0271], ["C", "2a", 0.628, 0, 0.3187], ["C", "2a", 0.8862, 0, 0.5492]], "relaxed_in": "r²SCAN", "starting_structure": "a calculated one from the Open Quantum Materials Database"}, "values": {"sites": {"Sc": {"Vzz_1e21_V_per_m2": -2.74, "asymmetry": 0.55, "Vzz_axis": "at 12° to its shortest bond (to C)", "isotope": "45Sc", "quadrupole_coupling_size_MHz": 14.6, "highest_NQR_line_MHz": 3.02}, "Ti": {"Vzz_1e21_V_per_m2": -4.32, "asymmetry": 0.88, "isotope": "49Ti", "quadrupole_coupling_size_MHz": 25.8, "highest_NQR_line_MHz": 5.08}, "Mo1": {"Vzz_1e21_V_per_m2": -12.6, "asymmetry": 0.36, "isotope": "95Mo", "quadrupole_coupling_size_MHz": 6.71, "highest_NQR_line_MHz": 1.96}, "Mo2": {"Vzz_1e21_V_per_m2": -10.5, "asymmetry": 0.46, "isotope": "95Mo", "quadrupole_coupling_size_MHz": 5.58, "highest_NQR_line_MHz": 1.61}, "C1": {"Vzz_1e21_V_per_m2": 1.04, "asymmetry": 0.12}, "C2": {"Vzz_1e21_V_per_m2": 1.57, "asymmetry": 0.76}, "C3": {"Vzz_1e21_V_per_m2": 1.15, "asymmetry": 0.04}}}, "ground_state": {"method": "r²SCAN", "program": "dft", "energy_above_hull_meV_per_atom": 117, "magnetic_order": "none"}, "notes_on_the_results": {"notes": ["At Ti, Mo1, Mo2, C1, C2 and C3, a coarser mesh of k-points may change the gradient by up to a quarter, or by 0.04 × 10²¹ V/m² where it is small.", "Where the asymmetry is near 1, Vzz's sign and axis say little."]}, "run_times": {"this_property": ["r²SCAN single point with electric field gradients, 2 runs (7 atoms): 13 s (2,304 k-points) and 58 s (5,120 k-points) on 16 vCPUs."]}}